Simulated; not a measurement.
{"formula": "Sc3InO", "space_group": "Pm-3m", "property": "orbital make-up of the electronic states", "method": {"name": "r²SCAN, with Löwdin's projections of the states", "program": "our DFT code", "known_error": "In our tests on 61 crystals, our DFT code and VASP agreed within 0.05 eV on a centre and 1 point on a share nine times in ten, but another choice of orbitals often changes a share by 10 to 60% of itself, and typically moves a centre by 0.1 eV, or by 0.3 for an early metal's d and 0.7 for a metal's p."}, "notes": ["Our DFT code projects the states on free atoms' orbitals, made orthogonal by Löwdin's method, and our own script averages over energy, so counts and shares are approximate.", "A shell's centre is the mean energy of the middle 80% of its filled states, over all its element's atoms, and its marks are the means around their 10% and 90% points. Its count includes its share of the bonds, so a formally empty shell has one too.", "What a shell has below the lowest energy that is counted, as in the 2s bands of N, O and F, is left out, so its count can be short.", "Energies are from the Fermi level, and states are counted down to −12 eV, or −17 for In 5s. A shell may have gaps between its marks, so its centre is a mean and needn't be a level. Weight in a distant band can pull a mark far out, and the centre too.", "Densities of states are of both spins, and are converged to about 5%, except beside narrow peaks and in dips. Those at the Fermi level are averaged over about 0.1 eV, so beside a steep edge they take in its tail.", "The rest of the states lies in shells that aren't named, such as most elements' outer s, or in no orbital, as between the atoms. Most metals' empty p shells aren't projected on, so their neighbours' counts and shares take in part of that weight.", "The d shell of Sc is wide enough to take in part of the neighbours' states, so its weight in the filled states and at the Fermi level can be too high.", "These states are calculated without spin–orbit coupling, which would split In 5p."], "structure": {"cell": {"a": 4.434}, "sites": [["Sc", "3c", 0, 0.5, 0.5], ["In", "1a", 0, 0, 0], ["O", "1b", 0.5, 0.5, 0.5]], "relaxed_in": "r²SCAN", "starting_structure": "a calculated one, made by putting other elements into a structure from the Materials Project or the Crystallography Open Database and relaxing it with the learned potential PET-OMat"}, "values": {"filled_shells": {"Sc 3d": {"electrons_per_atom": 1.8, "centre_eV": -2.18, "lower_mark_eV": -6.9, "upper_mark_eV": -0.2}, "In 5s": {"electrons_per_atom": 1.2, "centre_eV": -6.6, "lower_mark_eV": -7.8, "upper_mark_eV": -5.3}, "In 5p": {"electrons_per_atom": 2.8, "centre_eV": -2.47, "lower_mark_eV": -4.1, "upper_mark_eV": -1.6}, "O 2p": {"electrons_per_atom": 4.9, "centre_eV": -7.09, "lower_mark_eV": -7.8, "upper_mark_eV": -6.5}}, "states_at_the_fermi_level_per_eV_per_atom": 0.65, "mean_states_per_eV_per_atom_in_ranges_from_the_fermi_level": {"−1.5 to 0 eV": 0.32, "−0.3 to 0 eV": 0.56, "0 to 0.3 eV": 0.81, "0 to 1.5 eV": 1.06}, "shares_at_the_fermi_level_percent": {"Sc 3d": 92, "O 2p": 1, "In 5p": 1, "the rest": 6}, "states_at_the_fermi_level_per_eV_per_atom_of_its_element": {"Sc 3d": 0.99, "In 5s": 0.0, "In 5p": 0.02, "O 2p": 0.046}}, "ground_state": {"method": "r²SCAN", "program": "our DFT code", "energy_above_hull_meV_per_atom": 0, "magnetic_order": "none"}, "notes_on_the_results": {"notes": ["Within 1.5 eV of the Fermi level the density of states, per eV and atom and averaged over about 0.1 eV, is highest (1.98) at +0.90 eV. It stays above half of that from +0.48 to +1.08 eV. Within 1.5 eV of the Fermi level it is lowest (0.047) at −1.10 eV."]}, "run_times": {"this_property": ["Our DFT code, r²SCAN single point with density of states (5 atoms, 8×8×8 k-mesh, 15×15×15 k-mesh for the density of states): 7 s on 4 vCPUs (AMD EPYC)."]}}